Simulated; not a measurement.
{"formula": "Cu2HgSiTe2S2", "space_group": "C2", "property": "electronic permittivity and Born charges", "method": {"name": "HSE06 perturbation theory, with the ions held, on the structure from r²SCAN", "program": "dft", "known_error": "In our tests of HSE06 on 19 crystals without moments, the electronic permittivity was typically 2% from the measured one, and at worst 35% too low."}, "notes": ["The structure's stability wasn't tested in HSE06.", "The values leave out spin–orbit coupling.", "The remaining notes are on the crystal's structure and ground state.", "r²SCAN puts Cu's and Ag's filled d levels too high, so such a compound's gap is typically 0.6 to 1.1 eV too narrow, and can close."], "caution": "Some of these results are doubtful; see the notes after them.", "structure": {"cell": {"a": 12.314, "b": 5.816, "c": 5.8, "beta": 116.01}, "sites": [["Cu", "4c", 0.2499, 0, 0.3033], ["Hg", "2a", 0, 0.5007, 0], ["Si", "2b", 0, 0.0482, 0.5], ["Te", "4c", 0.1412, 0.7927, 0.861], ["S", "4c", 0.1261, 0.2376, 0.4032]], "relaxed_in": "r²SCAN", "starting_structure": "a calculated one from the Open Quantum Materials Database"}, "values": {"electronic_permittivity": null, "refractive_index": null, "principal_refractive_indices": null, "birefringence": null, "reflectance_below_the_gap": null, "electronic_polarisability_Å3_per_formula_unit": null, "electronic_permittivity_tensor": null, "born_charges_e": null}, "ground_state": {"method": "r²SCAN", "program": "dft", "energy_above_hull_meV_per_atom": 76, "magnetic_order": "none"}, "notes_on_the_results": {"notes": ["The numbers that follow are only as calculated, and are too unsure to count as results. The response to a field didn't converge with the k-points of our usual mesh, and no finer one was run.", "Electronic permittivity ε∞, with the ions held: 8.56 along b, and from 8.06 to 8.38 in the plane of a and c, with a mean of 8.33. Well below the gap and above the vibrations, the mean gives a refractive index of 2.887, and the birefringence is 0.086.", "Born charges in e, as means over directions: Cu +0.90, Hg +2.77 (principal values +2.19, +3.04 and +3.08), Si +2.66, Te −1.33 (principal values −2.04, −1.21 and −0.76), S −2.28 (principal values −3.43, −2.04 and −1.38).", "Where the gap without exact exchange is narrow or closed, as it is here, HSE06's electronic permittivity can be far off."]}, "run_times": {"this_property": ["HSE06 single point (8 atoms, 50 k-points): 21 s on 16 vCPUs (AMD EPYC).", "HSE06 DFPT permittivity and Born charges with their ground state (8 atoms, 50 k-points): 18 min on 16 vCPUs (AMD EPYC).", "Together these used 4.9 vCPU-hours."]}}